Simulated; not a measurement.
{"formula": "YAl7N8", "space_group": "Cm", "property": "thermal expansion", "method": {"name": "the quasi-harmonic approximation to first order (Grüneisen's relation), by finite displacements in r²SCAN", "program": "The DFT code for the forces and stresses, with our own scripts for the phonons and their sums", "known_error": "In our test of r²SCAN on 31 insulators without moments, mostly simple and all bonded in three dimensions, the mean coefficient near 300 K was typically 9% from the measured one, and nine in ten were within 20%, while the seven whose axes were compared, all uniaxial, were typically 1 × 10⁻⁶/K off along an axis and 4 at worst, which a crystal that expands more may exceed."}, "notes": ["The phonons are frozen waves at 3 special wavevectors, in supercells of up to 64 atoms, with the crystal pulled and pushed by up to 0.8%.", "The modes and the stiffness are kept as at 0 K, so above 300 K a real crystal's coefficient usually rises further than these do.", "The full quasi-harmonic approximation, which lets the crystal soften as it swells and here, as a simplification, takes each frequency as a straight line in the strain, tends to overshoot in insulators.", "The listed modes are at the volume of 0 K, and their Grüneisen parameters are for pressure from all sides. A single mode's is less sure than a group's, above all at a low frequency.", "Left out are defects, melting and other changes of phase, and any anharmonicity beyond the modes' shift with strain.", "A mean coefficient is over the directions, and at one temperature unless a range is named. The bulk moduli are Reuss's bound. Those at 0 and 300 K are the static lattice's at those temperatures' volumes, so they have only the softening that comes from swelling. The modes are grouped by frequency, and their Grüneisen parameters are weighted by heat capacity. Those, the thermal pressures and any compliances are at the volume of 0 K with zero-point motion, and the mean coefficient is the thermal pressure over three times the modulus there.", "Wavevectors q are in the reciprocal axes of the conventional cell.", "The remaining notes are on the crystal's structure and ground state.", "The gap in r²SCAN is typically 20 to 30% too narrow, by our tests."], "caution": "Some of these results are doubtful; see the notes after them.", "structure": {"cell": {"a": 10.182, "b": 6.377, "c": 7.505, "beta": 132.21}, "sites": [["Y", "2a", 0, 0, 0], ["Al", "2a", 0.0957, 0, 0.6747], ["Al", "2a", 0.5066, 0, 0.017], ["Al", "2a", 0.5782, 0, 0.6701], ["Al", "4b", 0.2526, 0.2555, 0.5069], ["Al", "4b", 0.3453, 0.2474, 0.1841], ["N", "2a", 0.219, 0, 0.0078], ["N", "2a", 0.285, 0, 0.6752], ["N", "2a", 0.7011, 0, 0.0124], ["N", "2a", 0.7467, 0, 0.6391], ["N", "4b", 0.0348, 0.2706, 0.1953], ["N", "4b", 0.4445, 0.2547, 0.5126]], "relaxed_in": "r²SCAN", "starting_structure": "an ordered model of a disordered alloy, made by putting other elements into a structure from the Materials Project or the Crystallography Open Database and relaxing it with the learned potential PET-OMat"}, "values": {"mean_linear_expansion_at_300_K_1e-6_per_K": 3.4, "expansion_by_axis_at_300_K_1e-6_per_K": {"a": 2.9, "b": 3.5, "c": 3.4}, "principal_expansions_at_300_K_1e-6_per_K": [2.9, 3.5, 4.0], "mean_linear_expansion_by_temperature_1e-6_per_K": {"100 K": null, "200 K": 1.9, "300 K": 3.4, "400 K": 4.4, "500 K": 5.0, "700 K": 5.6, "1000 K": 5.9, "1300 K": 6.1}, "mean_linear_expansion_from_300_to_1000_K_1e-6_per_K": 5.2, "fully_quasi_harmonic_expansion_at_300_K_1e-6_per_K": 3.5, "mean_gruneisen_parameter_at_300_K": 0.81, "mean_frequency_by_third_of_the_modes_cm-1": {"lowest": 251, "middle": 511, "highest": 693}, "gruneisen_parameter_by_third_of_the_modes": {"lowest": 0.2, "middle": 1.3, "highest": 1.3}, "part_of_mean_expansion_by_third_of_the_modes_1e-6_per_K": {"lowest": 0.5, "middle": 1.8, "highest": 1.2}, "thermal_pressure_at_300_K_MPa_per_K": 1.9, "zero_point_swelling_percent_of_volume": 0.78, "volume_at_300_K_Å3_per_atom": 11.38, "density_at_300_K_g_per_cm3": 3.56, "static_bulk_modulus_GPa": 188, "bulk_modulus_at_0_K_GPa": 183, "bulk_modulus_at_300_K_GPa": 182, "heat_capacity_at_constant_pressure_at_300_K_J_per_K_mol_atoms": 16.1, "specific_heat_at_300_K_J_per_g_K": 0.661, "calculated_wavevectors": [{"at": "q = (0, 0, 1/4)", "percent_of_zone": 25.0, "modes_as_cm-1_and_gruneisen_parameter": [[70, -0.8], [76, 0.0], [127, 0.1], [156, 0.1], [161, -0.5], [201, 0.2], [225, -0.24], [249, 0.43], [268, 0.04], [274, 0.17], [278, -0.02], [307, 0.48], [311, 0.23], [326, 0.51], [328, 0.54], [346, 0.35], [378, 0.95], [415, 1.09], [468, 1.15], [488, 1.39], [497, 1.24], [498, 1.29], [503, 1.17], [507, 1.28], [539, 1.18], [551, 1.8], [566, 1.58], [569, 1.7], [580, 1.57], [583, 1.63], [589, 1.41], [598, 1.59], [604, 1.27], [618, 1.32], [629, 1.44], [636, 1.34], [643, 1.31], [649, 1.22], [661, 1.3], [674, 1.41], [684, 1.23], [688, 1.24], [713, 1.2], [713, 1.2], [739, 1.26], [743, 0.98], [776, 1.01], [862, 1.09]]}, {"at": "q = (1/2, 1/2, −1/4)", "percent_of_zone": 50.0, "modes_as_cm-1_and_gruneisen_parameter": [[110, -0.9], [134, -0.3], [173, -0.07], [190, 0.07], [208, 0.21], [235, 0.22], [250, 0.39], [264, 0.43], [268, 0.5], [298, 0.74], [311, 0.67], [320, 0.56], [330, 0.48], [336, 0.61], [346, 0.56], [360, 0.67], [388, 0.98], [394, 1.02], [409, 0.86], [431, 1.11], [461, 1.1], [473, 1.13], [482, 1.16], [487, 1.18], [524, 1.45], [560, 1.65], [565, 1.57], [573, 1.71], [577, 1.53], [587, 1.66], [591, 1.6], [608, 1.38], [614, 1.34], [616, 1.38], [628, 1.26], [637, 1.45], [641, 1.34], [652, 1.42], [665, 1.32], [677, 1.31], [686, 1.41], [702, 1.21], [715, 1.13], [733, 1.16], [747, 1.17], [773, 0.95], [798, 1.1], [821, 1.05]]}, {"at": "q = (1, 0, −1/4)", "percent_of_zone": 25.0, "modes_as_cm-1_and_gruneisen_parameter": [[127, -0.6], [141, 0.0], [172, 0.3], [199, 0.22], [218, 0.54], [232, 0.12], [242, 0.4], [261, 0.41], [273, 0.24], [274, 0.19], [284, 0.27], [299, 0.36], [319, 1.1], [336, 0.72], [348, 0.75], [364, 0.49], [374, 0.82], [398, 0.75], [438, 0.88], [446, 0.99], [472, 1.23], [476, 1.26], [480, 1.12], [484, 1.31], [522, 1.5], [552, 1.77], [571, 1.53], [578, 1.73], [583, 1.58], [585, 1.76], [597, 1.42], [598, 1.55], [609, 1.49], [610, 1.4], [625, 1.23], [637, 1.2], [649, 1.34], [658, 1.34], [660, 1.33], [667, 1.33], [676, 1.36], [702, 1.36], [728, 1.15], [745, 1.05], [747, 1.24], [761, 0.91], [791, 1.07], [813, 1.07]]}]}, "ground_state": {"method": "r²SCAN", "program": "dft", "energy_above_hull_meV_per_atom": 152, "magnetic_order": "none"}, "notes_on_the_results": {"notes": ["As a check, a set that samples the zone more coarsely (2 special wavevectors, in supercells of up to 32 atoms) gives a mean coefficient of 3.4 × 10⁻⁶/K and a mean Grüneisen parameter of 0.79. In one direction the two sets' coefficients differ by up to 0.6 × 10⁻⁶/K. Both sets were chosen by the learned potentials PET-OMAD and PET-MAD, which give 3.7 and 3.6 × 10⁻⁶/K for the mean coefficient, on structures that the potentials relaxed and DFT didn't.", "At 100 K these wavevectors give a mean coefficient of 0.2 × 10⁻⁶/K, which may be far off and isn't counted as a result, since they stand poorly for the lowest modes.", "In the coarser set of wavevectors, the Grüneisen parameters of the groups of modes differ by up to 0.03, and their mean frequencies by up to 1%.", "Modes with a negative Grüneisen parameter cancel 5% of what the rest adds to the mean coefficient. In the coarser set that share is 7%.", "In so low a symmetry the expansion's principal directions needn't be the cell's axes. That of the lowest coefficient lies at 3° to a, 90° to b and 45° to c, and that of the highest at 87° to a, 90° to b and 45° to c. At the rate that holds at 300 K, β changes by −0.04° for each 1000 K.", "In DFT the crystal has no imaginary mode at the wavevectors that were calculated for these numbers, near the volume that zero-point motion gives it. It is stable throughout the zone in the learned potentials PET-OMAD, PET-MAD and PET-OMat, on structures that the potentials relaxed and DFT didn't.", "A separate calculation of its harmonic spectrum, by frozen waves, found no imaginary mode at its own wavevectors."]}, "run_times": {"this_property": ["The learned potential PET-OMAD, relaxation, and quasi-harmonic phonons in supercells (16-atom unit cell): 2.5 min on 16 vCPUs (AMD EPYC).", "The learned potential PET-MAD, relaxation, and quasi-harmonic phonons in supercells (16-atom unit cell): 2.5 min on 16 vCPUs (AMD EPYC).", "The learned potential PET-OMat, relaxation, and quasi-harmonic phonons in supercells (16-atom unit cell): 1.8 min on 16 vCPUs (AMD EPYC).", "r²SCAN single point, 692 runs: from 13 s to 39 s (both of those: 16 atoms, 5×5×5 k-mesh) on 4 vCPUs (AMD EPYC), summing to 4.1 h.", "r²SCAN single point, 832 runs (64 atoms, 16 k-points): from 13 s to 33 s on 16 vCPUs, summing to 4.3 h.", "Together these used 86 vCPU-hours."]}}